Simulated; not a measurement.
{"formula": "YAg2", "space_group": "Imma", "property": "Bader charges", "method": {"name": "r²SCAN, with Bader's analysis of the density", "program": "our DFT code", "known_error": "In our tests on over 100 crystals, our DFT code's and VASP's mean charges of an element differed by 0.01 e in the median, and by about 0.3 e at most, in perchlorates, where our DFT code's match a calculation with all the electrons."}, "notes": ["A Bader charge is not an oxidation state: in a salt it's usually smaller, and in an alloy it also counts how the atoms share the space.", "Our own script averages the atoms' charges, and gives any maximum of the density on a bond between two like atoms of a non-metal or metalloid to those atoms.", "Electrons between the atoms, as in an electride, count as an atom's unless the density has a maximum there."], "caution": "The crystal's structure or ground state is in some doubt; see the notes after the results.", "values": {"mean_charges_e": {"Y": 1.67, "Ag": -0.84}, "mean_basin_volumes_Å3": {"Y": 17.1, "Ag": 24.4}}, "structure": {"cell": {"a": 4.722, "b": 6.952, "c": 8.014}, "sites": [["Y", "4e", 0, 0.25, 0.0409], ["Ag", "8h", 0, 0.0409, 0.6656]], "relaxed_in": "r²SCAN", "starting_structure": "a calculated one from the Alexandria database"}, "ground_state": {"method": "r²SCAN", "program": "our DFT code", "energy_above_hull_meV_per_atom": 45, "magnetic_order": "none"}, "notes_on_the_results": {"notes": ["The remaining notes are on the crystal's structure and ground state.", "The crystal lies 45 meV per atom above another structure of this formula, one from the Materials Project in space group I4/mmm."]}, "run_times": {"this_property": ["Our DFT code, r²SCAN single point with Bader charges (6 atoms, 720 k-points): 18 s on 4 vCPUs (Intel Xeon)."]}}